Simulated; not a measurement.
{"formula": "Sc4NiRh2Pd", "space_group": "R-3m", "property": "electric field gradients and quadrupole couplings", "method": {"name": "r²SCAN", "program": "our DFT code", "known_error": "In our tests on 74 crystals, 83 quadrupole couplings of various elements lay typically 10% from the measured ones, and within 25% four times in five, though small ones can be far off."}, "notes": ["The gradients are for atoms at rest. Vzz is the tensor's principal value of largest size. A coupling is the size of eQVzz/h, for the isotope's tabulated quadrupole moment Q (Stone, IAEA, INDC(NDS)-0833, 2021). A site's number counts its element's sites in the structure's order.", "The gradient at Pd is what is left of large parts that cancel. In our repeats of gradients over 0.3 × 10²¹ V/m² that passed our other checks, our DFT code's and VASP's sizes differed by over a quarter at 3 of 36 sites of Pd and 12 of 55 of Pt.", "The gradient at Ni is less sure than the known error says. In our repeats of gradients over 0.3 × 10²¹ V/m² that passed our other checks, our DFT code's and VASP's sizes differed by over a quarter at 17 of 48 sites of Ni and 12 of 44 of Ir, against 4% of all others."], "caution": "Some of these results are doubtful; see the notes after them.", "structure": {"cell": {"a": 4.552, "c": 22.314}, "sites": [["Sc", "6c", 0, 0, 0.1226], ["Sc", "6c", 0, 0, 0.3729], ["Ni", "3a", 0, 0, 0], ["Rh", "6c", 0, 0, 0.2503], ["Pd", "3b", 0, 0, 0.5]], "relaxed_in": "r²SCAN", "starting_structure": "a calculated one from the Alexandria database"}, "values": {"sites": {"Sc1": {"Vzz_1e21_V_per_m2": 0.24, "asymmetry": 0.0, "Vzz_axis": "along c (along its bonds to Ni and Rh)", "isotope": "45Sc", "quadrupole_coupling_size_MHz": 1.27, "highest_NQR_line_MHz": 0.272}, "Sc2": {"Vzz_1e21_V_per_m2": -0.23, "asymmetry": 0.0, "Vzz_axis": "along c (along its bonds to Pd and Rh)", "isotope": "45Sc", "quadrupole_coupling_size_MHz": 1.24, "highest_NQR_line_MHz": 0.267}, "Ni": {"Vzz_1e21_V_per_m2": 0.62, "asymmetry": 0.0, "isotope": "61Ni", "quadrupole_coupling_size_MHz": 2.42, "highest_NQR_line_MHz": 1.21}, "Rh": {"Vzz_1e21_V_per_m2": -0.06, "asymmetry": 0.0}, "Pd": {"Vzz_1e21_V_per_m2": -0.91, "asymmetry": 0.0, "isotope": "105Pd", "quadrupole_coupling_size_MHz": 14.5, "highest_NQR_line_MHz": 4.35}}}, "ground_state": {"method": "r²SCAN", "program": "our DFT code", "energy_above_hull_meV_per_atom": 19, "magnetic_order": "none"}, "notes_on_the_results": {"notes": ["At Ni, Rh and Pd, a coarser mesh of k-points may change the gradient by up to a quarter, or by 0.04 × 10²¹ V/m² where it is small."]}, "run_times": {"this_property": ["Our DFT code, r²SCAN single point with electric field gradients (8 atoms, 2,916 k-points): 15 s on 16 vCPUs (AMD EPYC).", "Our DFT code, r²SCAN single point with electric field gradients (8 atoms, 1,372 k-points): 27 s on 4 vCPUs (AMD EPYC).", "Together these used 5.8 vCPU-minutes."]}}